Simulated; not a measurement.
{"formula": "LaY2Ni2", "space_group": "C2/c", "property": "electric field gradients and quadrupole couplings", "method": {"name": "r²SCAN", "program": "our DFT code", "known_error": "In our tests on 74 crystals, 83 quadrupole couplings of various elements lay typically 10% from the measured ones, and within 25% four times in five, though small ones can be far off."}, "notes": ["The gradients are for atoms at rest. Vzz is the tensor's principal value of largest size. A coupling is the size of eQVzz/h, for the isotope's tabulated quadrupole moment Q (Stone, IAEA, INDC(NDS)-0833, 2021).", "The gradient at Ni is less sure than the known error says. In our repeats of gradients over 0.3 × 10²¹ V/m² that passed our other checks, our DFT code's and VASP's sizes differed by over a quarter at 17 of 48 sites of Ni and 12 of 44 of Ir, against 4% of all others."], "caution": "Some of these results are doubtful; see the notes after them.", "structure": {"cell": {"a": 11.623, "b": 5.866, "c": 7.18, "beta": 100.35}, "sites": [["La", "4e", 0, 0.0711, 0.25], ["Y", "8f", 0.1646, 0.4038, 0.6537], ["Ni", "8f", 0.1715, 0.1089, 0.0232]], "relaxed_in": "r²SCAN", "starting_structure": "a calculated one from the Alexandria database"}, "values": {"sites": {"La": {"Vzz_1e21_V_per_m2": -5.05, "asymmetry": 0.31, "Vzz_axis": "along a", "isotope": "139La", "quadrupole_coupling_size_MHz": 25.2, "highest_NQR_line_MHz": 5.34}, "Y": {"Vzz_1e21_V_per_m2": -4.53, "asymmetry": 0.48}, "Ni": {"Vzz_1e21_V_per_m2": -8.07, "asymmetry": 0.56, "isotope": "61Ni", "quadrupole_coupling_size_MHz": 31.6, "highest_NQR_line_MHz": 16.6}}}, "ground_state": {"method": "r²SCAN", "program": "our DFT code", "energy_above_hull_meV_per_atom": 62, "magnetic_order": "none"}, "notes_on_the_results": {"notes": ["At Y and Ni, a coarser mesh of k-points may change the gradient by up to a quarter, or by 0.04 × 10²¹ V/m² where it is small."]}, "run_times": {"this_property": ["Our DFT code, r²SCAN single point with electric field gradients, 2 runs (10 atoms): 35 s (847 k-points) and 53 s (1,764 k-points) on 16 vCPUs (AMD EPYC)."]}}